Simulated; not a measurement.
{"formula": "Ba2C", "space_group": "P4/mmm", "property": "optical response and colour of a metal", "method": {"name": "r²SCAN", "program": "dft", "known_error": "In our tests on 21 metals, its reflectance near 633 nm missed the measured one by 4 percentage points in the median, but by 19 to 28 in copper, TiN and AuAl₂, and in an earlier test by 38 in VN."}, "notes": ["The spectrum is that of independent particles, without local fields or spin–orbit coupling. The free electrons' damping isn't calculated, but taken as 0.1 eV. The transitions between bands are smeared by 0.1 eV, and their lifetimes, which would smooth peaks and dips, are left out.", "A reflectance is a flat surface's at normal incidence, and the colour is that of its mirror reflection in daylight. They and ε are means over polarisations. The film is free-standing and has that mean ε, and the sunlight is AM1.5G. The sphere is far smaller than the wavelength, and a value for a range is a mean over photon energy.", "These are the figures of the magnetic order that is given, and can change much with that order. The plasma energy and colour can be far off if the moments are false.", "The lowest plasmon is taken as the first energy at which ε₁ rises through zero with an ε₂ under 2, or under 5 if that zero is sharp."], "caution": "The crystal's structure or ground state is in some doubt; see the notes after the results.", "structure": {"cell": {"a": 4.315, "c": 14.132}, "sites": [["Ba", "1a", 0, 0, 0], ["Ba", "1b", 0, 0, 0.5], ["Ba", "2h", 0.5, 0.5, 0.2447], ["C", "2h", 0.5, 0.5, 0.045]], "relaxed_in": "r²SCAN", "starting_structure": "a calculated one from the Open Quantum Materials Database"}, "values": {"unscreened_plasma_energy_of_free_electrons_eV": 1.9, "least_unscreened_plasma_energy_over_polarisations_eV": 1.48, "polarisation_of_plasmon_and_onset": "across c", "lowest_plasmon_eV": null, "interband_onset_eV": null, "reflectance_percent": {"450 nm": 31, "550 nm": 34, "633 nm": 44, "650 nm": 45}, "permittivity_at_633_nm": {"ε1": -2.2, "ε2": 5.0}, "interband_ε2": {"0.5 eV": 24, "0.75 eV": 18, "1 eV": 16, "1.25 eV": 13, "1.5 eV": 8.7, "2 eV": 4.8, "3 eV": 2.9, "5 eV": 2.0}, "plasmonic_quality_−ε1/ε2_at_633_nm": 0.44, "colour_CIELAB": {"L*": 66, "a*": 7, "b*": 8, "C*": 11}, "sunlight_absorbed_by_an_opaque_piece_percent": 56, "daylight_through_a_10_nm_film_percent": 65, "width_of_hyperbolic_range_eV": 0.0, "absorption_of_a_small_sphere_in_water_um2_per_um3": {"400 to 700 nm": 43, "700 to 1350 nm": 14}, "mean_interband_ε2_from_800_to_2500_nm": 15}, "ground_state": {"method": "r²SCAN", "program": "dft", "energy_above_hull_meV_per_atom": 39, "magnetic_order": "ferromagnetic", "kind_of_order_is_decided_in_this_method": false}, "notes_on_the_results": {"notes": ["The free electrons' plasma energy is 1.90 eV (2.1 across c and 1.5 along c). The plasmon is given for light polarised across c, where the crystal conducts best. That polarisation's ε₁ first rises through zero at 2.49 eV, but with an ε₂ of 3.7 that is too damped to count as a plasmon. With such a loss a zero counts only if its width is under a fifth of its energy, and this one's width is 1.38 eV. That polarisation has no plasmon up to 17 eV. By axis, the lowest plasmons are: none under 8 eV (a zero at 2.49 eV is too damped) across c and 6.54 eV (a zero at 0.46 eV is too damped) along c.", "For light polarised across c, the ε₂ of the transitions between bands is already over 1 at 0.3 eV, the lowest energy that is looked at, so no onset is given.", "At 633 nm, by axis, ε is −3.0 + 4.9i across c and −0.60 + 5.1i along c. Depending on the polarisation, it reflects 48% across c and 34% along c, a contrast of 14 points.", "Between 0.5 and 5 eV, a small sphere of it in water absorbs with its most prominent peak at 3.08 eV, where its cross-section for each volume is 52 μm² per μm³ and ε is −1.0 + 3.1i for the polarisation that absorbs most. The sphere's plasmon needs ε₁ near −3.5 and a small ε₂.", "From 2.83 eV to 3.69 eV, ε₁ is negative for one polarisation and positive for another, and that is the widest of several such stretches. But to count as hyperbolic it has to be larger in size than ε₂ in both, and no such range is 0.05 eV wide. Within that stretch it comes nearest at 3.08 eV, where ε is −1.0 + 3.1i across c and 0.84 + 1.9i along c.", "The remaining notes are on the crystal's structure and ground state.", "DFT often gives a metal weak moments that the real one lacks, so this one's may not be real."]}, "run_times": {"this_property": ["r²SCAN single point with independent-particle optics (6 atoms, 324 k-points, 162-point k-mesh for the optics, 115 bands, k·p interpolation between the k-points, spin-polarised): 2.1 min on 4 vCPUs (Intel Xeon)."]}}